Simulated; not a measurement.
{"formula": "ZnSnGe2Cl8", "space_group": "P-1", "property": "effective masses", "method": {"name": "r²SCAN+rVV10 without spin–orbit coupling or phonons, as the bare bands' conductivity masses, averaged over each edge's carriers at 300 K", "program": "The DFT code and BoltzTraP2 26.3.1", "known_error": "In our tests against HSE06 with spin–orbit coupling, r²SCAN's mean masses were 8% off for the electrons of 12 semiconductors and 13% off for the holes of nine, which were mostly too light."}, "notes": ["A carrier's mass is the harmonic mean over directions.", "The distance to the next band is the least at one k-point, among the states within 0.1 eV of the edge.", "Spin–orbit coupling on its heavy atoms can change the masses markedly.", "Coordinates of k are in the reciprocal axes of the conventional cell.", "The remaining notes are on the crystal's structure and ground state.", "The gap of a halide in r²SCAN+rVV10 is typically 25 to 35% too narrow, by our tests."], "caution": "The crystal's structure or ground state is in some doubt; see the notes after the results.", "values": {"electron_mass_mₑ": 0.89, "electron_masses_by_direction_mₑ": {"at 9° from [110]": 0.4, "at 16° from [1−11]": 1.8, "at 15° from [1−1−1]": 3.0}, "electron_mass_within_layers_mₑ": 1.3, "electron_density_of_states_mass_mₑ": 1.8, "effective_density_of_conduction_states_at_300_K_per_cm3": 6e+19, "conduction_bottom_at": "near k = (0.12, 0.43, −0.14)", "distance_to_the_next_conduction_band_eV": 0.26, "hole_mass_mₑ": 2.7, "hole_masses_by_direction_mₑ": {"at 19° from [11−1]": 1.9, "at 16° from [1−1−1]": 2.5, "at 19° from [101]": 5.3}, "hole_mass_within_layers_mₑ": 2.9, "hole_density_of_states_mass_mₑ": 4.1, "effective_density_of_valence_states_at_300_K_per_cm3": 2.1e+20, "valence_top_at": "near k = (0, 0.17, 0.29)", "distance_to_the_next_valence_band_eV": 0.29}, "structure": {"cell": {"a": 5.844, "b": 6.89, "c": 7.803, "alpha": 89.08, "beta": 95.66, "gamma": 86.58}, "sites": [["Zn", "1a", 0, 0, 0], ["Sn", "1b", 0, 0, 0.5], ["Ge", "2i", 0.4761, 0.4081, 0.77], ["Cl", "2i", 0.203, 0.8188, 0.8066], ["Cl", "2i", 0.1986, 0.3029, 0.9411], ["Cl", "2i", 0.2572, 0.3493, 0.5102], ["Cl", "2i", 0.3131, 0.9113, 0.2477]], "relaxed_in": "r²SCAN+rVV10", "starting_structure": "a calculated one from the Alexandria database"}, "ground_state": {"method": "r²SCAN+rVV10", "program": "dft", "energy_above_hull_meV_per_atom": 72, "magnetic_order": "none"}, "notes_on_the_results": {"notes": ["The remaining notes are on the crystal's structure and ground state.", "The crystal's relaxation moved far from the starting structure."]}, "run_times": {"this_property": ["r²SCAN+rVV10 single point with band energies, 5 runs (12 atoms, 32 k-points): from 11 s (bands at 85 k-points) to 23 s (bands at 251 k-points) on 16 vCPUs (Intel Xeon), summing to 84 s.", "r²SCAN+rVV10 single point with band energies (12 atoms, 32 k-points, bands at 2 k-points): 15 s on 4 vCPUs (Intel Xeon).", "BoltzTraP2, band interpolation and Boltzmann transport (12 atoms, 4 bands, 584 irreducible k-points): 8 s on 4 vCPUs (AMD EPYC).", "Together these used 24 vCPU-minutes."]}}